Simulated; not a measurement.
{"formula": "KF·2H2O", "space_group": "Pmc2_1", "property": "dielectric response", "method": {"name": "r²SCAN perturbation theory for the field, and r²SCAN+rVV10 finite displacements for the vibrations, at 0 K", "program": "dft"}, "notes": ["Harmonic stretches of bonds to H lie several per cent above the real ones.", "Any group that turns in the real crystal, and would add to the static permittivity, is held here in one orientation.", "The indices and the reflectance, at normal incidence, hold well below the gap and above the vibrations, and the polarisability is by Clausius and Mossotti's relation. A single permittivity is a mean over directions, and the single index and the reflectance follow from the mean electronic permittivity. The principal indices are listed lowest first, and the birefringence is their spread.", "Tensors have x along a and y in the plane of a and b, and a Born tensor is that of the atom at its site's listed position, with a row for each direction of the field. An element's sites are numbered in the structure's order.", "The listed frequencies are harmonic, at Γ and transverse, with each degenerate set given once. Stability away from Γ wasn't calculated.", "The static permittivity is for a cell that keeps its shape, so it leaves out any part from a piezoelectric strain.", "The remaining notes are on the crystal's structure and ground state.", "The gap in r²SCAN+rVV10 is typically 20 to 30% too narrow, by our tests."], "structure": {"cell": {"a": 4.054, "b": 5.099, "c": 8.654}, "sites": [["K", "2a", 0, 0.1093, 0], ["O", "2a", 0, 0.3009, 0.2903], ["O", "2b", 0.5, 0.2068, 0.6048], ["H", "2b", 0.5, 0.2739, 0.7106], ["H", "2b", 0.5, 0.3621, 0.5386], ["H", "4c", 0.1906, 0.4054, 0.3228], ["F", "2b", 0.5, 0.4028, 0.893]], "relaxed_in": "r²SCAN+rVV10", "starting_structure": "a calculated one from the Materials Project"}, "values": {"static_permittivity": 4.05, "electronic_permittivity": 1.91, "ionic_permittivity": 2.14, "refractive_index": 1.38, "principal_refractive_indices": [1.374, 1.381, 1.387], "birefringence": 0.013, "reflectance_below_the_gap": 0.026, "electronic_polarisability_Å3_per_formula_unit": 4.95, "static_permittivity_tensor": [[3.93, 0, 0], [0, 3.66, 0], [0, 0, 4.56]], "electronic_permittivity_tensor": [[1.91, 0, 0], [0, 1.89, 0], [0, 0, 1.92]], "born_charges_e": [{"site": "K", "mean": 1.13, "tensor": [[1.13, 0, 0], [0, 1.17, -0.01], [0, -0.02, 1.09]]}, {"site": "O1", "mean": -0.99, "tensor": [[-1.17, 0, 0], [0, -0.86, 0], [0, 0.01, -0.93]]}, {"site": "O2", "mean": -0.99, "tensor": [[-0.9, 0, 0], [0, -0.84, 0], [0, 0.07, -1.22]]}, {"site": "H1", "mean": 0.53, "tensor": [[0.34, 0, 0], [0, 0.33, 0.24], [0, 0.21, 0.92]]}, {"site": "H2", "mean": 0.51, "tensor": [[0.35, 0, 0], [0, 0.5, -0.32], [0, -0.37, 0.68]]}, {"site": "H3", "mean": 0.52, "tensor": [[0.76, 0.3, 0.18], [0.28, 0.42, 0.06], [0.16, 0.05, 0.38]]}, {"site": "F", "mean": -1.24, "tensor": [[-1.26, 0, 0], [0, -1.15, -0.11], [0, -0.14, -1.3]]}], "infrared_active_frequencies_cm-1": [73, 106, 121, 122, 154, 159, 164, 172, 190, 191, 198, 217, 244, 262, 288, 292, 305, 607, 614, 628, 641, 696, 760, 802, 835, 1665, 1681, 1720, 1735, 3422, 3423, 3433, 3468, 3471, 3530, 3591], "permittivity_that_each_adds": [0.08, 0.25, 0.01, 0.05, 0.05, 0.01, 0.26, 0.4, 0.21, 0.02, 0.03, 0.01, 0.19, 0.14, 0.0, 0.0, 0.03, 0.0, 0.02, 0.08, 0.02, 0.13, 0.06, 0.0, 0.01, 0.0, 0.0, 0.0, 0.01, 0.02, 0.0, 0.01, 0.0, 0.02, 0.0, 0.0], "other_optical_frequencies_cm-1": [42, 115, 165, 242, 582, 616, 709, 811, 3422], "highest_polar_longitudinal_frequency_cm-1": 3601}, "measured": ["Measured: refractive index 1.352 (at 589 nm)."], "ground_state": {"method": "r²SCAN+rVV10", "program": "dft", "energy_above_hull_meV_per_atom": 0, "magnetic_order": "none"}, "notes_on_the_results": {"notes": ["Light that passes straight through the layers has indices of 1.381 and 1.387, which differ by 0.006.", "For a field straight across the layers the static permittivity is 3.66. Of the 2.14 that the ions add to the mean permittivity, 0.40 comes from the vibration at 172 cm⁻¹ (kinetic energy 45% K, 30% O and 22% F), 0.26 from that at 164 cm⁻¹ (58% O and 40% K) and 0.25 from that at 106 cm⁻¹ (39% O, 30% F and 28% K). The polar vibrations' mean frequency, weighted by what each adds and taken over inverse squares, is 177 cm⁻¹. That leaves out those under 106 cm⁻¹, which together add only 0.08.", "The lowest optical vibration's kinetic energy is 47% K, 30% O and 20% F, and the highest one's 93% H."], "on_the_method": {"known_error": "In our tests against measurements, in r²SCAN, electronic permittivities of main-group and closed-shell compounds were typically 4% too high (65 crystals), and static ones under 20 were 4% off (85, mostly measured at room temperature), but no tested crystal was molecular or hydrogen-bonded."}}, "run_times": {"this_property": ["r²SCAN+rVV10 finite-difference Γ-point phonons with their ground state (16 atoms, 48 k-points): 47 s on 16 vCPUs (AMD EPYC).", "r²SCAN DFPT permittivity and Born charges with their ground state (16 atoms, 48 k-points, further k-points of its own for the field's response): 10 s on 16 vCPUs (AMD EPYC).", "Together these used 15 vCPU-minutes."]}}